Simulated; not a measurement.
{"formula": "RhAg7", "space_group": "Fm-3m", "property": "orbital make-up of the electronic states", "method": {"name": "r²SCAN, with Löwdin's projections of the states", "program": "our DFT code", "known_error": "In our tests on 61 crystals, our DFT code and VASP agreed within 0.05 eV on a centre and 1 point on a share nine times in ten, but another choice of orbitals often changes a share by 10 to 60% of itself, and typically moves a centre by 0.1 eV, or by 0.3 for an early metal's d and 0.7 for a metal's p."}, "notes": ["Our DFT code projects the states on free atoms' orbitals, made orthogonal by Löwdin's method, and our own script averages over energy, so counts and shares are approximate.", "A shell's centre is the mean energy of the middle 80% of its filled states, over all its element's atoms, and its marks are the means around their 10% and 90% points. Its count includes its share of the bonds, so a formally empty shell has one too.", "Energies are from the Fermi level, and states are counted down to −12 eV. A shell may have gaps between its marks, so its centre is a mean and needn't be a level. Weight in a distant band can pull a mark far out, and the centre too.", "Densities of states are of both spins, and are converged to about 5%, except beside narrow peaks and in dips. Those at the Fermi level are averaged over about 0.1 eV, so beside a steep edge they take in its tail."], "caution": "Some of these results are doubtful; see the notes after them.", "structure": {"cell": {"a": 8.123}, "sites": [["Rh", "4a", 0, 0, 0], ["Ag", "4b", 0.5, 0.5, 0.5], ["Ag", "24d", 0, 0.25, 0.25]], "relaxed_in": "r²SCAN", "starting_structure": "a calculated one from the Alexandria database"}, "values": {"filled_shells": {"Rh 4d": {"electrons_per_atom": 8.7, "centre_eV": -1.12, "lower_mark_eV": -3.9, "upper_mark_eV": -0.5}, "Ag 4d": {"electrons_per_atom": 9.9, "centre_eV": -4.54, "lower_mark_eV": -5.9, "upper_mark_eV": -3.1}}, "states_at_the_fermi_level_per_eV_per_atom": 0.39, "mean_states_per_eV_per_atom_in_ranges_from_the_fermi_level": {"−1.5 to 0 eV": 0.82, "−0.3 to 0 eV": 0.45, "0 to 0.3 eV": 0.32, "0 to 1.5 eV": 0.28}, "shares_at_the_fermi_level_percent": {"Rh 4d": 33, "Ag 4d": 13, "the rest": 53}, "states_at_the_fermi_level_per_eV_per_atom_of_its_element": {"Rh 4d": 1.03, "Ag 4d": 0.059}}, "ground_state": {"method": "r²SCAN", "program": "our DFT code", "energy_above_hull_meV_per_atom": 83, "magnetic_order": "none"}, "notes_on_the_results": {"notes": ["Within 1.5 eV of the Fermi level the density of states, per eV and atom and averaged over about 0.1 eV, is highest (2.09) at −0.85 eV. It stays above half of that from −1.03 to −0.63 eV. Within 1.5 eV of the Fermi level it is lowest (0.20) at +0.60 eV.", "The rest of the states lies in shells that aren't named, such as most elements' outer s, or in no orbital, as between the atoms. At the Fermi level it is so large that the named shells are a poor description. Most metals' empty p shells aren't projected on, so their neighbours' counts and shares take in part of that weight."]}, "run_times": {"this_property": ["Our DFT code, r²SCAN single point with density of states (8 atoms, 8×8×8 k-mesh, 14×14×14 k-mesh for the density of states): 38 s on 4 vCPUs (Intel Xeon)."]}}